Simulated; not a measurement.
{"formula": "Ca2PbMgBr8", "space_group": "P2/m", "property": "band gap", "method": {"name": "HSE06, without phonons or spin–orbit coupling, but for the values that name the coupling", "program": "dft", "known_error": "In our tests on ten halides of Tl or Pb, HSE06 without spin–orbit coupling missed the measured gap by 0.3 eV on average, either way."}, "notes": ["HSE06's band edges were sought on its k-mesh, at points where the ground state's bands lie at or near their edges, and where its own levels pointed to a narrower gap. So a place that symmetry doesn't fix is usually taken from those bands, and is only rough.", "The change that spin–orbit coupling makes to the gap is from HSE06 made self-consistent with it.", "In our tests on five halides of Tl or Pb, HSE06's gap with the coupling was 0.4 to 1.0 eV narrower than the measured one.", "Coordinates of k are in the reciprocal axes of the conventional cell."], "structure": {"cell": {"a": 6.447, "b": 8.57, "c": 6.825, "beta": 90.33}, "sites": [["Ca", "2i", 0, 0.2603, 0], ["Pb", "1g", 0.5, 0, 0.5], ["Mg", "1h", 0.5, 0.5, 0.5], ["Br", "2m", 0.2386, 0, 0.8595], ["Br", "2n", 0.2557, 0.5, 0.8298], ["Br", "4o", 0.2602, 0.2768, 0.3474]], "relaxed_in": "r²SCAN+rVV10", "starting_structure": "a calculated one from the Alexandria database"}, "values": {"band_gap_eV": 4.26, "gap_type": "indirect", "valence_top_at": "zone-boundary point k = (0.5, 0.5, 0)", "conduction_bottom_at": "near k = (0.32, 0, 0)", "least_direct_gap_eV": 4.67, "least_direct_gap_at": "zone-boundary point k = (0.5, 0, 0)", "band_gap_with_spin_orbit_eV": 3.61, "least_direct_gap_with_spin_orbit_eV": 3.82}, "ground_state": {"method": "r²SCAN+rVV10", "program": "dft", "energy_above_hull_meV_per_atom": 37, "band_gap_eV": 3.76, "band_gap_with_spin_orbit_eV": 3.12, "magnetic_order": "none"}, "run_times": {"this_property": ["HSE06 single point with band energies, 2 runs (12 atoms): 14 s (12 k-points, bands at 2 k-points) and 17 s (16 k-points, bands at 5 k-points) on 16 vCPUs (Intel Xeon).", "HSE06+SOC single point with band energies (12 atoms, 12 k-points, bands at 2 k-points): 85 s on 16 vCPUs (Intel Xeon).", "Together these used 31 vCPU-minutes."]}}